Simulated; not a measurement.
{"series": "a molecule that passivates one dangling bond and frees an H atom (at H114, a dangling bond on Si, backed by two Ge and one O) in a stack of HfO₂/SiO₂ on Si₀.₇₅Ge₀.₂₅(001), by the molecule", "what_changes": "the molecule", "about": "These values are gathered from the members' own records, and the series may have further members that aren't given here. A pair of members is compared in the methods that have both. The methods disagree on it if two put it in opposite orders, each by more than any stated margin, and it's otherwise too close to tell if one is within that margin. Signs are counted likewise. A percentage is null where the mean size is within the margin. Agreement between methods doesn't show that they're right.", "quantities": [{"quantity": "the barrier from the start, in eV", "methods_and_checks": ["Plane-wave PAW DFT, with waves that fade out about a cutoff of 510 eV and end at 561, the one k-point (¼, ¼, ¼) and 0.01 eV of Gaussian smearing. A learned potential proposed each route, and r²SCAN and HSE06 each relaxed its ends and its elastic band, unless a member's note says otherwise. The other hybrids are single points on HSE06's path, and the other functionals on r²SCAN's. Each member has its own lowest route, so the partner atoms can differ, as well as what the series changes. A route has a start and an end. Each is this route's own local minimum, with the reactants or the products side by side, and their lowest form can lie well under it. A site alone was relaxed once from the clean stack's structure, with no search for lower forms. Against 10 measured activation energies of H₂'s reaction with dangling bonds and of the H's loss, with zero-point terms, HSE06 was 0.35 eV off on average (16% of their size). That missed our marks, but beat predicting no change between like cases. The others' mean misses were: HISS 0.36 eV (17%), r²SCAN 0.39 eV (18%). At the Si and Ge of a channel, its barriers counted from H₂ in the gas were on average 0.33 eV too low (21%), and its energies to free an H atom 0.48 eV too high (18%). Some of the measured barriers count from H₂ dissolved in the oxide, which could move that first error by 0.1 eV (6%) either way. Those are all in Si, SiGe, SiC or SiO₂, and no other material's, passivant's or step's energy was checked."], "members": [{"member": "HCl", "note": "In HSE06 and r²SCAN the H that is given off ends bonded to Hf266, and not as a free atom.", "HSE06": 0.87, "HISS": 1.0, "LC-ωPBE": 1.15, "r²SCAN": 0.82, "r²SCAN+rVV10": 0.84, "RPBE": 0.69}, {"member": "HF", "note": "In HSE06 the molecule starts bonded to Hf266, 0.61 eV under the separated parts, so the barrier from the start includes freeing it from there. In HSE06 and r²SCAN the H that is given off ends bonded to Si1, and not as a free atom. In HSE06 and r²SCAN the program warned that an end may lie above its minimum, which would make the barrier from it too low. In HSE06 the path passes a well of at least 0.30 eV, so it is more than one step, and only one of its tops was climbed. In HSE06 the path dips at least 0.30 eV under its start on that side of the top, so the barrier from that dip is higher. In r²SCAN the path passes a well of at least 0.21 eV, so it is more than one step, and only one of its tops was climbed. In r²SCAN the path dips at least 0.21 eV under its start on that side of the top, so the barrier from that dip is higher.", "HSE06": 1.5, "HISS": 1.63, "LC-ωPBE": 1.51, "r²SCAN": 1.48, "r²SCAN+rVV10": 1.52, "RPBE": 1.18}, {"member": "H₂", "note": "In HSE06 and r²SCAN the H that is given off ends bonded to Hf266, and not as a free atom.", "HSE06": 1.0, "HISS": 0.99, "LC-ωPBE": 0.97, "r²SCAN": 0.99, "r²SCAN+rVV10": 0.99, "RPBE": 1.05}, {"member": "H₂O", "note": "In HSE06 the molecule starts bonded to Hf266, 1.16 eV under the separated parts, so the barrier from the start includes freeing it from there. In HSE06 and r²SCAN the H that is given off ends bonded to Hf266, and not as a free atom. In HSE06 the path passes a well of at least 0.78 eV, so it is more than one step, and only one of its tops was climbed.", "HSE06": 1.82, "HISS": 1.96, "LC-ωPBE": 1.92, "r²SCAN": 1.77, "r²SCAN+rVV10": 1.78, "RPBE": 1.69}], "agreement": {"margin": 0.05, "all methods": {"on_each_member's_sign": {"agree": 4, "disagree": 0}, "on_each_pair's_order": {"agree": 5, "disagree": 1}}, "HISS against HSE06": {"on_each_member's_sign": {"agree": 4, "disagree": 0}, "on_each_pair's_order": {"agree": 5, "disagree": 0, "too_close_to_tell": 1}, "mean_difference": 0.0975, "mean_absolute_difference_as_percent_of_the_mean_size": 7.9, "mean_absolute_difference_in_changes_between_members_as_percent_of_their_mean_size": 13.4}, "LC-ωPBE against HSE06": {"on_each_member's_sign": {"agree": 4, "disagree": 0}, "on_each_pair's_order": {"agree": 5, "disagree": 1}, "mean_difference": 0.09, "mean_absolute_difference_as_percent_of_the_mean_size": 8.1, "mean_absolute_difference_in_changes_between_members_as_percent_of_their_mean_size": 30.4}, "r²SCAN against HSE06": {"on_each_member's_sign": {"agree": 4, "disagree": 0}, "on_each_pair's_order": {"agree": 6, "disagree": 0}, "mean_difference": -0.0325, "mean_absolute_difference_as_percent_of_the_mean_size": 2.5, "mean_absolute_difference_in_changes_between_members_as_percent_of_their_mean_size": 4.5}, "r²SCAN+rVV10 against HSE06": {"on_each_member's_sign": {"agree": 4, "disagree": 0}, "on_each_pair's_order": {"agree": 6, "disagree": 0}, "mean_difference": -0.015, "mean_absolute_difference_as_percent_of_the_mean_size": 1.9, "mean_absolute_difference_in_changes_between_members_as_percent_of_their_mean_size": 6.0}, "RPBE against HSE06": {"on_each_member's_sign": {"agree": 4, "disagree": 0}, "on_each_pair's_order": {"agree": 6, "disagree": 0}, "mean_difference": -0.145, "mean_absolute_difference_as_percent_of_the_mean_size": 13.1, "mean_absolute_difference_in_changes_between_members_as_percent_of_their_mean_size": 34.6}}}, {"quantity": "the top's height over the separated reactants, with the site neutral, any molecule in the gas and any carrier at the band edge of Si₀.₇₅Ge₀.₂₅, in eV", "methods_and_checks": ["Plane-wave PAW DFT, with waves that fade out about a cutoff of 510 eV and end at 561, the one k-point (¼, ¼, ¼) and 0.01 eV of Gaussian smearing. A learned potential proposed each route, and r²SCAN and HSE06 each relaxed its ends and its elastic band, unless a member's note says otherwise. The other hybrids are single points on HSE06's path, and the other functionals on r²SCAN's. Each member has its own lowest route, so the partner atoms can differ, as well as what the series changes. A route has a start and an end. Each is this route's own local minimum, with the reactants or the products side by side, and their lowest form can lie well under it. A site alone was relaxed once from the clean stack's structure, with no search for lower forms. Against 10 measured activation energies of H₂'s reaction with dangling bonds and of the H's loss, with zero-point terms, HSE06 was 0.35 eV off on average (16% of their size). That missed our marks, but beat predicting no change between like cases. The others' mean misses were: HISS 0.36 eV (17%), r²SCAN 0.39 eV (18%). At the Si and Ge of a channel, its barriers counted from H₂ in the gas were on average 0.33 eV too low (21%), and its energies to free an H atom 0.48 eV too high (18%). Some of the measured barriers count from H₂ dissolved in the oxide, which could move that first error by 0.1 eV (6%) either way. Those are all in Si, SiGe, SiC or SiO₂, and no other material's, passivant's or step's energy was checked."], "members": [{"member": "HCl", "note": "In HSE06 and r²SCAN the H that is given off ends bonded to Hf266, and not as a free atom.", "HSE06": 0.6, "HISS": 0.64, "LC-ωPBE": 0.87, "r²SCAN": 0.3, "r²SCAN+rVV10": 0.01, "RPBE": 0.9}, {"member": "HF", "note": "In HSE06 the molecule starts bonded to Hf266, 0.61 eV under the separated parts, so the barrier from the start includes freeing it from there. In HSE06 and r²SCAN the H that is given off ends bonded to Si1, and not as a free atom. In HSE06 and r²SCAN the program warned that an end may lie above its minimum, which would make the barrier from it too low. In HSE06 the path passes a well of at least 0.30 eV, so it is more than one step, and only one of its tops was climbed. In HSE06 the path dips at least 0.30 eV under its start on that side of the top, so the barrier from that dip is higher. In r²SCAN the path passes a well of at least 0.21 eV, so it is more than one step, and only one of its tops was climbed. In r²SCAN the path dips at least 0.21 eV under its start on that side of the top, so the barrier from that dip is higher.", "HSE06": 0.89, "HISS": 0.96, "LC-ωPBE": 0.89, "r²SCAN": 0.65, "r²SCAN+rVV10": 0.52, "RPBE": 0.88}, {"member": "H₂", "note": "In HSE06 and r²SCAN the H that is given off ends bonded to Hf266, and not as a free atom.", "HSE06": 0.89, "HISS": 0.84, "LC-ωPBE": 0.86, "r²SCAN": 0.81, "r²SCAN+rVV10": 0.71, "RPBE": 1.13}, {"member": "H₂O", "note": "In HSE06 the molecule starts bonded to Hf266, 1.16 eV under the separated parts, so the barrier from the start includes freeing it from there. In HSE06 and r²SCAN the H that is given off ends bonded to Hf266, and not as a free atom. In HSE06 the path passes a well of at least 0.78 eV, so it is more than one step, and only one of its tops was climbed.", "HSE06": 0.66, "HISS": 0.66, "LC-ωPBE": 0.71, "r²SCAN": 0.4, "r²SCAN+rVV10": 0.19, "RPBE": 0.98}, {"member": "NH₃", "note": "In HSE06 and r²SCAN the step between the relaxed ends differs from its name, as Si4–N290 is bonded at both ends. In HSE06 and r²SCAN the end reacted as it relaxed, so it was relaxed again with N290–H293 held apart, at about a learned potential's distance. It is no minimum, and energies that count from it depend on that distance. In HSE06 and r²SCAN the H that is given off ends bonded to Hf266, and not as a free atom. In HSE06 and r²SCAN the program warned that the band's barrier is doubtful. In HSE06 and r²SCAN no point of the path is higher than its end, which stands for the top.", "HSE06": 0.29, "HISS": 0.26, "LC-ωPBE": 0.27, "r²SCAN": -0.01, "r²SCAN+rVV10": -0.26, "RPBE": 0.65}], "agreement": {"margin": 0.05, "all methods": {"on_each_member's_sign": {"agree": 3, "disagree": 1, "too_close_to_tell": 1}, "on_each_pair's_order": {"agree": 5, "disagree": 3, "too_close_to_tell": 2}}, "HISS against HSE06": {"on_each_member's_sign": {"agree": 5, "disagree": 0}, "on_each_pair's_order": {"agree": 8, "disagree": 0, "too_close_to_tell": 2}, "mean_difference": 0.006, "mean_absolute_difference_as_percent_of_the_mean_size": 5.7, "mean_absolute_difference_in_changes_between_members_as_percent_of_their_mean_size": 20.8}, "LC-ωPBE against HSE06": {"on_each_member's_sign": {"agree": 5, "disagree": 0}, "on_each_pair's_order": {"agree": 6, "disagree": 1, "too_close_to_tell": 3}, "mean_difference": 0.054, "mean_absolute_difference_as_percent_of_the_mean_size": 11.1, "mean_absolute_difference_in_changes_between_members_as_percent_of_their_mean_size": 45.0}, "r²SCAN against HSE06": {"on_each_member's_sign": {"agree": 4, "disagree": 0, "too_close_to_tell": 1}, "on_each_pair's_order": {"agree": 9, "disagree": 0, "too_close_to_tell": 1}, "mean_difference": -0.236, "mean_absolute_difference_as_percent_of_the_mean_size": 35.4, "mean_absolute_difference_in_changes_between_members_as_percent_of_their_mean_size": 33.6}, "r²SCAN+rVV10 against HSE06": {"on_each_member's_sign": {"agree": 3, "disagree": 1, "too_close_to_tell": 1}, "on_each_pair's_order": {"agree": 9, "disagree": 0, "too_close_to_tell": 1}, "mean_difference": -0.432, "mean_absolute_difference_as_percent_of_the_mean_size": 64.9, "mean_absolute_difference_in_changes_between_members_as_percent_of_their_mean_size": 67.1}, "RPBE against HSE06": {"on_each_member's_sign": {"agree": 5, "disagree": 0}, "on_each_pair's_order": {"agree": 7, "disagree": 1, "too_close_to_tell": 2}, "mean_difference": 0.242, "mean_absolute_difference_as_percent_of_the_mean_size": 36.9, "mean_absolute_difference_in_changes_between_members_as_percent_of_their_mean_size": 55.0}}}, {"quantity": "the reaction energy between the separated reactants and products, in eV", "methods_and_checks": ["Plane-wave PAW DFT, with waves that fade out about a cutoff of 510 eV and end at 561, the one k-point (¼, ¼, ¼) and 0.01 eV of Gaussian smearing. A learned potential proposed each route, and r²SCAN and HSE06 each relaxed its ends and its elastic band, unless a member's note says otherwise. The other hybrids are single points on HSE06's path, and the other functionals on r²SCAN's. Each member has its own lowest route, so the partner atoms can differ, as well as what the series changes. A route has a start and an end. Each is this route's own local minimum, with the reactants or the products side by side, and their lowest form can lie well under it. A site alone was relaxed once from the clean stack's structure, with no search for lower forms. Against 10 measured activation energies of H₂'s reaction with dangling bonds and of the H's loss, with zero-point terms, HSE06 was 0.35 eV off on average (16% of their size). That missed our marks, but beat predicting no change between like cases. The others' mean misses were: HISS 0.36 eV (17%), r²SCAN 0.39 eV (18%). At the Si and Ge of a channel, its barriers counted from H₂ in the gas were on average 0.33 eV too low (21%), and its energies to free an H atom 0.48 eV too high (18%). Some of the measured barriers count from H₂ dissolved in the oxide, which could move that first error by 0.1 eV (6%) either way. Those are all in Si, SiGe, SiC or SiO₂, and no other material's, passivant's or step's energy was checked."], "members": [{"member": "HCl", "note": "In HSE06 and r²SCAN the H that is given off ends bonded to Hf266, and not as a free atom.", "HSE06": 0.2, "HISS": 0.08, "LC-ωPBE": 0.07, "r²SCAN": 0.11, "r²SCAN+rVV10": -0.1, "RPBE": 0.6}, {"member": "HF", "note": "In HSE06 the molecule starts bonded to Hf266, 0.61 eV under the separated parts, so the barrier from the start includes freeing it from there. In HSE06 and r²SCAN the H that is given off ends bonded to Si1, and not as a free atom. In HSE06 and r²SCAN the program warned that an end may lie above its minimum, which would make the barrier from it too low. In HSE06 the path passes a well of at least 0.30 eV, so it is more than one step, and only one of its tops was climbed. In HSE06 the path dips at least 0.30 eV under its start on that side of the top, so the barrier from that dip is higher. In r²SCAN the path passes a well of at least 0.21 eV, so it is more than one step, and only one of its tops was climbed. In r²SCAN the path dips at least 0.21 eV under its start on that side of the top, so the barrier from that dip is higher.", "HSE06": -0.28, "HISS": -0.41, "LC-ωPBE": -0.47, "r²SCAN": -0.36, "r²SCAN+rVV10": -0.42, "RPBE": -0.03}, {"member": "H₂", "note": "In HSE06 and r²SCAN the H that is given off ends bonded to Hf266, and not as a free atom.", "HSE06": 0.89, "HISS": 0.81, "LC-ωPBE": 0.76, "r²SCAN": 1.01, "r²SCAN+rVV10": 0.99, "RPBE": 1.1}], "agreement": {"margin": 0.05, "all methods": {"on_each_member's_sign": {"agree": 1, "disagree": 1, "too_close_to_tell": 1}, "on_each_pair's_order": {"agree": 3, "disagree": 0}}, "HISS against HSE06": {"on_each_member's_sign": {"agree": 3, "disagree": 0}, "on_each_pair's_order": {"agree": 3, "disagree": 0}, "mean_difference": -0.11, "mean_absolute_difference_as_percent_of_the_mean_size": 24.1, "mean_absolute_difference_in_changes_between_members_as_percent_of_their_mean_size": 4.3}, "LC-ωPBE against HSE06": {"on_each_member's_sign": {"agree": 3, "disagree": 0}, "on_each_pair's_order": {"agree": 3, "disagree": 0}, "mean_difference": -0.15, "mean_absolute_difference_as_percent_of_the_mean_size": 32.8, "mean_absolute_difference_in_changes_between_members_as_percent_of_their_mean_size": 5.1}, "r²SCAN against HSE06": {"on_each_member's_sign": {"agree": 3, "disagree": 0}, "on_each_pair's_order": {"agree": 3, "disagree": 0}, "mean_difference": -0.0167, "mean_absolute_difference_as_percent_of_the_mean_size": 21.2, "mean_absolute_difference_in_changes_between_members_as_percent_of_their_mean_size": 17.9}, "r²SCAN+rVV10 against HSE06": {"on_each_member's_sign": {"agree": 2, "disagree": 1}, "on_each_pair's_order": {"agree": 3, "disagree": 0}, "mean_difference": -0.113, "mean_absolute_difference_as_percent_of_the_mean_size": 39.4, "mean_absolute_difference_in_changes_between_members_as_percent_of_their_mean_size": 34.2}, "RPBE against HSE06": {"on_each_member's_sign": {"agree": 2, "disagree": 0, "too_close_to_tell": 1}, "on_each_pair's_order": {"agree": 3, "disagree": 0}, "mean_difference": 0.287, "mean_absolute_difference_as_percent_of_the_mean_size": 62.8, "mean_absolute_difference_in_changes_between_members_as_percent_of_their_mean_size": 16.2}}}, {"quantity": "the reverse barrier, in eV", "methods_and_checks": ["Plane-wave PAW DFT, with waves that fade out about a cutoff of 510 eV and end at 561, the one k-point (¼, ¼, ¼) and 0.01 eV of Gaussian smearing. A learned potential proposed each route, and r²SCAN and HSE06 each relaxed its ends and its elastic band, unless a member's note says otherwise. The other hybrids are single points on HSE06's path, and the other functionals on r²SCAN's. Each member has its own lowest route, so the partner atoms can differ, as well as what the series changes. A route has a start and an end. Each is this route's own local minimum, with the reactants or the products side by side, and their lowest form can lie well under it. A site alone was relaxed once from the clean stack's structure, with no search for lower forms. Against 10 measured activation energies of H₂'s reaction with dangling bonds and of the H's loss, with zero-point terms, HSE06 was 0.35 eV off on average (16% of their size). That missed our marks, but beat predicting no change between like cases. The others' mean misses were: HISS 0.36 eV (17%), r²SCAN 0.39 eV (18%). At the Si and Ge of a channel, its barriers counted from H₂ in the gas were on average 0.33 eV too low (21%), and its energies to free an H atom 0.48 eV too high (18%). Some of the measured barriers count from H₂ dissolved in the oxide, which could move that first error by 0.1 eV (6%) either way. Those are all in Si, SiGe, SiC or SiO₂, and no other material's, passivant's or step's energy was checked."], "members": [{"member": "HF", "note": "In HSE06 the molecule starts bonded to Hf266, 0.61 eV under the separated parts, so the barrier from the start includes freeing it from there. In HSE06 and r²SCAN the H that is given off ends bonded to Si1, and not as a free atom. In HSE06 and r²SCAN the program warned that an end may lie above its minimum, which would make the barrier from it too low. In HSE06 the path passes a well of at least 0.30 eV, so it is more than one step, and only one of its tops was climbed. In HSE06 the path dips at least 0.30 eV under its start on that side of the top, so the barrier from that dip is higher. In r²SCAN the path passes a well of at least 0.21 eV, so it is more than one step, and only one of its tops was climbed. In r²SCAN the path dips at least 0.21 eV under its start on that side of the top, so the barrier from that dip is higher.", "HSE06": 2.65, "HISS": 2.87, "LC-ωPBE": 2.8, "r²SCAN": 2.67, "r²SCAN+rVV10": 2.66, "RPBE": 2.21}, {"member": "NH₃", "note": "In HSE06 and r²SCAN the step between the relaxed ends differs from its name, as Si4–N290 is bonded at both ends. In HSE06 and r²SCAN the end reacted as it relaxed, so it was relaxed again with N290–H293 held apart, at about a learned potential's distance. It is no minimum, and energies that count from it depend on that distance. In HSE06 and r²SCAN the H that is given off ends bonded to Hf266, and not as a free atom. In HSE06 and r²SCAN the program warned that the band's barrier is doubtful. In HSE06 and r²SCAN no point of the path is higher than its end, which stands for the top.", "HSE06": 0.0, "HISS": 0.0, "LC-ωPBE": 0.0, "r²SCAN": 0.0, "r²SCAN+rVV10": 0.0, "RPBE": 0.0}], "agreement": {"margin": 0.05, "all methods": {"on_each_member's_sign": {"agree": 1, "disagree": 0, "too_close_to_tell": 1}, "on_each_pair's_order": {"agree": 1, "disagree": 0}}, "HISS against HSE06": {"on_each_member's_sign": {"agree": 1, "disagree": 0, "too_close_to_tell": 1}, "on_each_pair's_order": {"agree": 1, "disagree": 0}, "mean_difference": 0.11, "mean_absolute_difference_as_percent_of_the_mean_size": 8.3, "mean_absolute_difference_in_changes_between_members_as_percent_of_their_mean_size": 8.3}, "LC-ωPBE against HSE06": {"on_each_member's_sign": {"agree": 1, "disagree": 0, "too_close_to_tell": 1}, "on_each_pair's_order": {"agree": 1, "disagree": 0}, "mean_difference": 0.075, "mean_absolute_difference_as_percent_of_the_mean_size": 5.7, "mean_absolute_difference_in_changes_between_members_as_percent_of_their_mean_size": 5.7}, "r²SCAN against HSE06": {"on_each_member's_sign": {"agree": 1, "disagree": 0, "too_close_to_tell": 1}, "on_each_pair's_order": {"agree": 1, "disagree": 0}, "mean_difference": 0.01, "mean_absolute_difference_as_percent_of_the_mean_size": 0.8, "mean_absolute_difference_in_changes_between_members_as_percent_of_their_mean_size": 0.8}, "r²SCAN+rVV10 against HSE06": {"on_each_member's_sign": {"agree": 1, "disagree": 0, "too_close_to_tell": 1}, "on_each_pair's_order": {"agree": 1, "disagree": 0}, "mean_difference": 0.005, "mean_absolute_difference_as_percent_of_the_mean_size": 0.4, "mean_absolute_difference_in_changes_between_members_as_percent_of_their_mean_size": 0.4}, "RPBE against HSE06": {"on_each_member's_sign": {"agree": 1, "disagree": 0, "too_close_to_tell": 1}, "on_each_pair's_order": {"agree": 1, "disagree": 0}, "mean_difference": -0.22, "mean_absolute_difference_as_percent_of_the_mean_size": 16.6, "mean_absolute_difference_in_changes_between_members_as_percent_of_their_mean_size": 16.6}}}]}